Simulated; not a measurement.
{"reaction": "ZnMe2 + H2S → ZnMe(SH) + CH4", "what": "Exchange of Me in dimethylzinc with H2S, in the gas", "ligands": {"Me": "methyl", "SH": "sulfanyl"}, "about": "Each species is calculated as one uncharged molecule in vacuum, in its lowest form found, whatever its form in a real solid, liquid or vapour. Molecules are chosen to fill series, and some have never been made.", "series": ["Exchange of X in ZnX2 with H2S, in the gas", "Exchange of Me in ZnMe2 with a co-reactant, in the gas"], "method": {"program": "The DFT code, in Gaussian basis sets, with all electrons and scalar relativity (X2C).", "structures": "Shapes, conformers and spins were searched with the learned potential OrbMol-v2. The lowest few of each spin were then relaxed in PBE0-D3(BJ), which also gave the harmonic vibrations. That used x2c-TZVPPall on C and H, and the energies' basis on other atoms.", "energies": "Single points on those structures, each with a search for lower electronic states, in x2c-TZVPPall (quadruple zeta from K on) with added diffuse functions, and with no counterpoise correction. Open shells are unrestricted, and so is a singlet where that lowers it. Each species has the spin that is lowest in ωB97M-V, which is the main method. ωB97M(2) is a double hybrid.", "CCSD(T)": "On restricted Hartree–Fock orbitals, in x2c-TZVPPall, plus MP2's change on going to x2c-QZVPPall with added diffuse functions. Hf to Hg instead have cc-pwCVTZ-PP and cc-pwCVQZ-PP, with core potentials. The valence is correlated, with any shells just under it, and the rest is frozen. It isn't extrapolated to a complete basis.", "thermal_terms": "An ideal gas at 1 bar, of rigid rotors with PBE0-D3(BJ)'s unscaled harmonic vibrations. The entropy of modes under about 100 cm⁻¹ is damped by Grimme's formula. Only one conformer counts, so entropies and free energies of floppy molecules are rough. All the methods share these terms, and the spin–orbit shift.", "charges_and_bond_orders": "Intrinsic charges and spin populations come from the DFT code's own form of intrinsic atomic orbitals, and bond orders are Wiberg–Mayer indices in similar orbitals.", "spin_orbit_coupling": "Only degenerate radicals' first-order lowering is counted, from their PBE0 orbitals, or for a free atom from the DFT code's built-in PBE atom."}, "check_against_measurements": "This reaction counts as unchecked, as the check had too few cases like it. On 30 measured exchange enthalpies (nearly all the mean, per ligand, of replacing all of a centre's halides, methyls or hydrides with HF or water), ωB97M-V is off by a mean of 5 kJ/mol (11%), and passes the marks that were set beforehand.", "check_of_the_search": "Of 139 random reactions that were searched again, with 2.5 times the effort and other random starts, 0 of 263 species and 2 of 32 saddles came out over 4 kJ/mol lower. The largest fall in a barrier was 41 kJ/mol (13%). The reaction enthalpies moved by a mean of 0.1 kJ/mol (0.04%). That leaves out 1 whose repeat hadn't ended.", "products_less_reactants": {"enthalpy_at_298_K_kJ_per_mol": {"ωB97M-V": -109.5, "PBE0-D3(BJ)": -113.1, "r²SCAN-D4": -114.4, "ωB97M(2)": -109.7, "CCSD(T)": -107.1}, "agreement": "The 5 values agree on its sign. They span 7 kJ/mol, or 7% of ωB97M-V's.", "its_parts_kJ_per_mol": {"ωB97M-V electronic energy": -118.5, "spin–orbit shift": 0.0, "PBE0-D3(BJ) zero-point energy": 8.8, "heating to 298 K": 0.2}, "PBE0-D3(BJ)_entropy_at_298_K_J_per_mol_K": 2, "ωB97M-V_Gibbs_energy_at_1_bar_kJ_per_mol": {"298 K": -110, "500 K": -110, "700 K": -110}, "D3(BJ)_dispersion's_part_of_PBE0's_value_kJ_per_mol": -0.3}, "barrier": {"path": "One step, in the reactant's spin, in which one molecule of the co-reactant binds to the centre, and passes a hydrogen to the leaving ligand's donor atom. No other mechanism was searched, and one may be faster. Any complex of the two reactants isn't calculated here. Where a Lewis acid meets a base such as NH3 or H2O, the barrier from their complex can be higher by 100 kJ/mol or more.", "search": "It's the lowest found in 16 tries with the learned potential OrbMol-v2, refined in PBE0-D3(BJ). It was followed downhill to both sides in PBE0-D3(BJ) too.", "check_against_measurements": "This kind of step is unchecked, as the check had no such case. A check on 9 measured activation energies (of β-hydride elimination from alkyls of B, Al and Ga, and of the decay of SiH4, Si2H6 and GeH4) missed its marks, as only 5 gave a saddle in PBE0. With ωB97M-V added for such saddles, 9 of the same cases give one, and ωB97M-V is off by a mean of 10 kJ/mol (6.3%), and most on Si2H6, whose saddle lies under its products. Its changes between like molecules are 83% off, and too few are clear for a verdict.", "from_the_separate_reactants_to_the_saddle_without_tunnelling": {"enthalpy_at_298_K_kJ_per_mol": {"ωB97M-V": 84.1, "PBE0-D3(BJ)": 62.5, "r²SCAN-D4": 57.3, "ωB97M(2)": 86.1, "CCSD(T)": 80.3}, "agreement": "The 5 values agree on its sign. They span 29 kJ/mol, or 34% of ωB97M-V's.", "its_parts_kJ_per_mol": {"ωB97M-V electronic energy": 88.0, "spin–orbit shift": 0.0, "PBE0-D3(BJ) zero-point energy": -0.8, "heating to 298 K": -3.1}, "PBE0-D3(BJ)_entropy_at_298_K_J_per_mol_K": -127, "ωB97M-V_Gibbs_energy_at_1_bar_kJ_per_mol": {"298 K": 122, "500 K": 148, "700 K": 174}, "D3(BJ)_dispersion's_part_of_PBE0's_value_kJ_per_mol": -9.0}, "saddle_in_PBE0-D3(BJ)": {"imaginary_wavenumber_cm⁻¹": 1158, "breaking": [{"bond": "S–H", "length_Å": 1.629, "order": 0.52}, {"bond": "Zn–C", "length_Å": 2.098, "order": 0.23}], "forming": [{"bond": "C–H", "length_Å": 1.531, "order": 0.38}, {"bond": "Zn–S", "length_Å": 2.515, "order": 0.17}], "moving_hydrogen's_intrinsic_charge_e": 0.12, "centre's_intrinsic_charge_e": 1.28, "atoms_Å": "Zn 0.000 0.000 0.000; C -0.431 0.856 -1.674; H 0.163 1.765 -1.788; H -0.185 0.192 -2.505; H -1.486 1.121 -1.741; C -0.748 -0.572 1.875; H -1.101 0.402 2.225; H -1.603 -1.172 1.555; H -0.328 -1.076 2.750; S 2.167 -1.019 0.768; H 0.695 -0.850 1.444; H 1.817 -2.198 0.229"}}, "rates": {"method": "Transition-state theory for this one path, with no tunnelling or recrossing, for a free precursor molecule in 100 Pa of the co-reactant. It's capped where the step or its reverse would outrun the collisions of hard spheres 5 Å across. Where the two bind by over about 90 kJ/mol, most of the precursor can be held as their complex, and reacts more slowly than this. It's the forward rate alone, in the high-pressure limit, so a small molecule at a reactor's pressure can be far slower, and a surface far faster. The rates aren't checked against measurements, and an error of 10 kJ/mol changes one 8-fold at 300 °C. The methods share their entropies, whose error can be tenfold too, and isn't in the spread.", "200 °C": {"log10_of_the_rate_per_s": {"ωB97M-V": -6.0, "PBE0-D3(BJ)": -3.6, "r²SCAN-D4": -3.1, "ωB97M(2)": -6.2, "CCSD(T)": -5.6}, "spread_across_methods_in_powers_of_ten": 3.2, "in_ωB97M-V": {"set_by": "the saddle", "ΔH_kJ_per_mol": 85, "log10_of_the_prefactor_of_exp(−ΔH/RT)_per_s": 3.4}}, "300 °C": {"log10_of_the_rate_per_s": {"ωB97M-V": -4.3, "PBE0-D3(BJ)": -2.4, "r²SCAN-D4": -1.9, "ωB97M(2)": -4.5, "CCSD(T)": -4.0}, "spread_across_methods_in_powers_of_ten": 2.6, "in_ωB97M-V": {"set_by": "the saddle", "ΔH_kJ_per_mol": 86, "log10_of_the_prefactor_of_exp(−ΔH/RT)_per_s": 3.5}}, "400 °C": {"log10_of_the_rate_per_s": {"ωB97M-V": -3.1, "PBE0-D3(BJ)": -1.4, "r²SCAN-D4": -1.0, "ωB97M(2)": -3.3, "CCSD(T)": -2.8}, "spread_across_methods_in_powers_of_ten": 2.2, "in_ωB97M-V": {"set_by": "the saddle", "ΔH_kJ_per_mol": 87, "log10_of_the_prefactor_of_exp(−ΔH/RT)_per_s": 3.7}}}, "species": [{"species": "ZnMe2", "name": "dimethylzinc", "formula": "C2H6Zn", "spin": "singlet", "starts_relaxed": {"by the learned potential": 16, "by DFT, until clearly higher": 1}, "in_PBE0-D3(BJ)": {"bonds_to_the_centre": [{"ligand": "Me", "count": 2, "distances_Å": {"Zn–C": 1.926}, "bond_order": 0.55, "relaxed_force_constant_N_per_m": 230, "ligand's_intrinsic_charge_e": -0.59}], "angles_degrees": {"C–Zn–C": [180]}, "centre's_charge_e": {"intrinsic": 1.17, "Bader": 0.82}, "dipole_moment_D": 0.0, "highest_filled_level_eV": -7.19, "orbital_gap_eV": 6.86, "zero_point_energy_kJ_per_mol": 184.7, "entropy_at_298_K_J_per_mol_K": 304, "strongest_harmonic_infrared_bands_[cm⁻¹,km/mol]": [[620, 48], [718, 102], [1207, 9], [3038, 32], [3121, 50]], "atoms_Å": "Zn 0.000 0.000 0.000; C 0.203 0.789 -1.746; H 0.843 1.673 -1.708; H 0.653 0.083 -2.448; H -0.763 1.095 -2.156; C -0.202 -0.788 1.746; H -1.200 -0.601 2.151; H -0.056 -1.871 1.712; H 0.525 -0.378 2.451"}}, {"species": "H2S", "name": "hydrogen sulfide", "formula": "H2S", "smiles": "S", "spin": "singlet"}, {"species": "ZnMe(SH)", "name": "methyl(sulfanyl)zinc", "formula": "CH4SZn", "spin": "singlet", "starts_relaxed": {"by the learned potential": 32, "by DFT, until clearly higher": 3}, "in_PBE0-D3(BJ)": {"bonds_to_the_centre": [{"ligand": "Me", "count": 1, "distances_Å": {"Zn–C": 1.919}, "bond_order": 0.61, "relaxed_force_constant_N_per_m": 235, "ligand's_intrinsic_charge_e": -0.54}, {"ligand": "SH", "count": 1, "distances_Å": {"Zn–S": 2.159}, "bond_order": 0.53, "relaxed_force_constant_N_per_m": 207, "ligand's_intrinsic_charge_e": -0.65}], "angles_degrees": {"C–Zn–S": [179]}, "centre's_charge_e": {"intrinsic": 1.18, "Bader": 0.84}, "dipole_moment_D": 1.81, "highest_filled_level_eV": -7.16, "orbital_gap_eV": 6.51, "zero_point_energy_kJ_per_mol": 115.9, "entropy_at_298_K_J_per_mol_K": 326, "strongest_harmonic_infrared_bands_[cm⁻¹,km/mol]": [[379, 16], [592, 25], [612, 16], [705, 46], [3140, 13]], "atoms_Å": "Zn 0.000 0.000 0.000; C 0.842 -0.268 -1.704; H 0.102 -0.552 -2.455; H 1.587 -1.063 -1.643; H 1.339 0.644 -2.038; S -0.980 0.315 1.898; H 0.091 -0.092 2.601"}}, {"species": "CH4", "name": "methane", "formula": "CH4", "smiles": "C", "spin": "singlet"}], "run_times": ["search over shapes, conformers and spins, with the learned potential OrbMol-v2, 4 runs (3 to 9 atoms): 17 to 28 s each on 4 vCPUs (AMD EPYC).", "PBE0-D3(BJ) relaxations and vibrations, in the DFT code, 4 runs (3 to 9 atoms): 7 to 143 s each on 4 vCPUs (AMD EPYC).", "single points in four functionals, with PBE0's charges and bond orders, in the DFT code, 5 runs (3 to 12 atoms): 10 to 98 s each on 4 vCPUs (AMD EPYC).", "CCSD(T) in a triple-zeta basis, and MP2 in a quadruple-zeta one, in the DFT code, 2 runs (7 to 9 atoms): 18 to 22 s each on 8 vCPUs (AMD EPYC).", "CCSD(T) in a triple-zeta basis, and MP2 in a quadruple-zeta one, in the DFT code, 2 runs (3 to 5 atoms): 5 to 7 s each on 4 vCPUs (AMD EPYC).", "search for the saddle point, with the learned potential OrbMol-v2 (12 atoms): 95 s on 4 vCPUs (Intel Xeon).", "PBE0-D3(BJ) saddle search and vibrations, in the DFT code (12 atoms): 210 s on 4 vCPUs (AMD EPYC).", "CCSD(T) in a triple-zeta basis, and MP2 in a quadruple-zeta one, in the DFT code (12 atoms): 49 s on 16 vCPUs (AMD EPYC)."]}